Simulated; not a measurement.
{"fragment": "CH3CH(CH3)NCHCHNC(CH)CH3", "formula": "C8H13N2", "face": "CoAl(110)", "about": "Part of a network of reactions for the thermal atomic layer deposition of CoAl on itself. The slab was cut from the crystal at rev-vdW-DF2's lattice (a = 2.839 Å), and is 6.2 Å thick, with its lowest 50% of atoms held and Al and Co outermost. It's the face that NiAl and RhAl have lowest in rev-vdW-DF2, and its surface energy is 5% above that of CoAl's own lowest, (210), at the middle of the film's range of chemical potentials. In rev-vdW-DF2's tests of this slab with Cl, CO and an adatom, a finer k-mesh than the energies' moved an energy of adsorption by up to 0.02 eV (0.8%), a wider cell (where the site was the same) by 0.006 eV (0.3%), and more held layers by 0.04 eV (1.9%), where the percentages are of those energies' mean size. The clean slab has no moment in rev-vdW-DF2, but r²SCAN+rVV10 has a magnetic state that is 41 meV an atom lower, which isn't used.", "method": "Plane-wave PAW DFT. rev-vdW-DF2 made the structures and vibrations, from starts that learned potentials proposed, and r²SCAN+rVV10, optB88-vdW and RPBE are single points on those structures. optB88-vdW is close kin to rev-vdW-DF2, so their agreement shows little, and RPBE has no dispersion, so it binds large fragments too weakly. A star marks what is adsorbed. Each fragment is alone in its cell on a clean face, where a film that grows is crowded and rough. Energies are electronic, with no zero-point energy unless they say so. The slab is Al56Co56, with its lowest 56 atoms held, in a cell of 1.60 nm² by 25 Å, with a dipole correction. Its k-mesh is 2×2 shifted for structures and 2×2 shifted for energies, which are extrapolated from a Gaussian smearing of 0.2 eV. Each energy had a search for lower electronic states. rev-vdW-DF2's also tested for a magnet, and the other methods have spin only where it found one. Free molecules and solids were relaxed in rev-vdW-DF2 too, in cells and meshes of their own, and each method has one cutoff for them and the slab. Atoms count as bonded within 1.22 times the sum of their covalent radii plus 0.1 Å, and hollows of different stacking aren't told apart. Wavenumbers are with the slab held still, so by the reduced mass the stretch of a bond to one of its atoms is too low, by up to about half where that atom is much the lighter.", "search": "The learned potential PET-MAD relaxed 112 starts, which were made by docking it at random sites. It then tried 96 changes to the lowest. Another learned potential relaxed 144 more starts. DFT relaxed 4 of the proposed structures.", "known_errors": ["Against 9 binding energies of H, O and small molecules on Ru, Rh and Ir, derived from measurements, the mean absolute error was 0.33 eV (29% of the mean size) in rev-vdW-DF2, 0.49 (43%) in r²SCAN+rVV10, 0.33 (29%) in optB88-vdW and 0.29 (25%) in RPBE. In rev-vdW-DF2, all of them were too strong. RPBE's error is mostly that of NH₃ and two alkanes, which it binds too weakly or not at all. In rev-vdW-DF2, 7 differences between them of over 0.2 eV (0.61 on average) were 25% off, and 100% had the right sign. So rev-vdW-DF2 missed our pass mark (0.2 eV and 25%, with differences under 50% off and 85% right in sign). Trends between faces are barely tested. No measured case had a halogen, a precursor or a large ligand, or was on Mo or a compound.", "A random 75 early fragments were searched again, about three times as hard and from another seed. In rev-vdW-DF2 that found a state over 0.1 eV lower (3% of a mean formation energy) in 6 of them, by at most 0.8 eV. The larger ones among them had had about 50 to 65 starts on PET-MAD, where later ones have 112."], "first_starts_that_became_something_else_on_PET-MAD": {"CH3CH(CH3)NCCHNC(CH)CH3* + H*": 2, "CH3C(CH2)NCHCHNC(CH3)CH3*": 1, "cyclo[C(CH3)CH2CH2CH(CH3)NCHCHN]*": 1, "CH3CH(CH3)NCHCHNC(C)CH3* + H*": 1, "others": 2}, "formation_energy_eV": {"reaction": "8 CH4(g) + 2 NH3(g) → CH3CH(CH3)NCHCHNC(CH)CH3* + 12.5 H2(g)", "rev-vdW-DF2": 6.14, "r²SCAN+rVV10": 7.0, "optB88-vdW": 6.13, "RPBE": 9.79, "range": "3.66 eV, 50% of their mean size (0.87 eV without RPBE)", "signs": "agree"}, "in_rev-vdW-DF2": {"bonded": "C to 1 Al and 2 Co; C to 1 Co (×2); N to 1 Al; C to 1 Al and 1 Co; N to 1 Al and 1 Co", "bonds_to_the_slab_Å": {"C1–Co(s)": [1.97, 2.06], "C1–Al(s)": [2.27], "C3–Co(s)": [2.2], "N8–Al(s)": [1.9], "C9–Co(s)": [2.18], "C11–Co(s)": [2.0], "C11–Al(s)": [2.55], "N13–Al(s)": [1.99], "N13–Co(s)": [2.01]}, "own_bonds_Å": {"C1–C3": 1.45, "C3–C4": 1.51, "C3–N8": 1.38, "N8–C9": 1.38, "C9–C11": 1.45, "C11–N13": 1.44, "N13–C14": 1.5, "C14–C16": 1.53, "C14–C20": 1.52}, "bader_charge_e": -1.96, "bader_charges_e": {"C1": -0.59, "C3": 0.34, "C4": 0.03, "N8": -1.35, "C9": 0.27, "C11": 0.18, "N13": -1.25, "C14": 0.32, "C16": 0.01, "C20": 0.02}, "work_function_eV": {"clean": 5.01, "with_it": 4.27}, "d_band_centre_of_the_bonded_atoms_when_clean_eV": -0.72, "largest_move_of_a_slab_atom_Å": 0.19, "poses_and_their_eV_above_it_on_the_structures_mesh": [["C to 1 Al and 2 Co; C to 1 Co (×2); N to 1 Al; C to 1 Al and 1 Co; N to 1 Al and 1 Co", 0.0], ["C to 1 Al and 2 Co; C to 1 Co (×2); N to 1 Al and 1 Co; C to 1 Al and 1 Co; N to 2 Al and 1 Co", 0.27], ["C to 1 Al and 1 Co (×2); C to 1 Al; N to 1 Al and 1 Co; C to 1 Co; N to 2 Al and 1 Co", 0.45]], "structure_Å": "C1 0.00 0.00 1.37; H2 0.44 -0.76 2.05; C3 0.17 1.32 1.95; C4 1.07 1.56 3.14; H5 1.81 0.75 3.23; H6 0.46 1.59 4.06; H7 1.62 2.51 3.06; N8 -0.82 2.24 1.65; C9 -0.79 3.59 1.87; H10 0.02 4.01 2.49; C11 -1.96 4.43 1.75; H12 -1.89 5.34 2.36; N13 -3.31 3.98 1.51; C14 -4.15 3.79 2.73; H15 -5.17 3.61 2.33; C16 -4.20 5.03 3.61; H17 -4.47 5.92 3.02; H18 -4.97 4.89 4.39; H19 -3.25 5.21 4.13; C20 -3.73 2.54 3.50; H21 -2.71 2.66 3.90; H22 -3.75 1.65 2.86; H23 -4.41 2.38 4.35; Al(s) 1.11 -1.38 -0.04; Co(s) 1.02 1.06 -0.06; Co(s) -1.20 -0.50 -0.11; Al(s) -1.39 1.90 -0.13; Co(s) -1.17 4.45 -0.09; Al(s) -3.66 5.30 0.06; Co(s) -3.57 2.82 -0.12"}, "run_times": ["a search for a fragment's poses with the learned potential PET-MAD (135 atoms): 1,049 s on 16 vCPUs (AMD EPYC).", "relaxations with a learned potential, and not DFT (135 atoms): 24 s on one shared H100.", "rev-vdW-DF2 relaxation of a slab, 5 runs (112 to 135 atoms): 90 to 386 s each on 16 vCPUs (AMD EPYC, Intel Xeon).", "rev-vdW-DF2 single point on a slab, with a search for lower electronic states, 3 runs (112 to 135 atoms): 39 to 1,395 s each on 16 vCPUs (AMD EPYC).", "r²SCAN+rVV10 single point on a slab, with a search for lower electronic states, 2 runs (112 to 135 atoms): 229 to 398 s each on 16 vCPUs (AMD EPYC, Intel Xeon).", "optB88-vdW single point on a slab, with a search for lower electronic states, 2 runs (112 to 135 atoms): 59 to 203 s each on 16 vCPUs (AMD EPYC, Intel Xeon).", "RPBE single point on a slab, with a search for lower electronic states, 2 runs (112 to 135 atoms): 35 to 37 s each on 16 vCPUs (AMD EPYC).", "rev-vdW-DF2 force constants of an adsorbate by finite differences in the DFT code, 4 runs (135 atoms): 768 to 1,682 s each on 16 vCPUs (AMD EPYC, Intel Xeon)."]}